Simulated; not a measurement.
{"formula": "LiYb(CO3)2", "space_group": "C2/c", "property": "refractive index and optical absorption", "method": {"name": "r²SCAN by independent particles, moved to HSE06's gap, without excitons, local fields, phonons or spin–orbit coupling", "program": "dft", "known_error": "We have no test on compounds of ytterbium, and in our tests on 54 other crystals with direct gaps over 1.2 eV, it missed the refractive index measured below the gap by 3% on average."}, "notes": ["Spin–orbit coupling, which is left out, splits a partly filled f shell, and may change the gap and this spectrum markedly.", "The onsets share the error of HSE06's gap. We have no test on such magnets, and in our tests on 44 magnetic insulators of 3d metals HSE06 missed the measured gap by 0.7 eV on average.", "Coordinates of k are in the reciprocal axes of the conventional cell.", "The remaining notes are on the crystal's structure and ground state.", "r²SCAN binds trivalent Yb too weakly, by about 0.6 eV for each Yb atom beyond its usual error, and divalent YbCl₂ by 0.4, in our tests against measurement. It also puts Yb's filled 4f levels too high, which narrows the gap of a compound of divalent Yb or closes it.", "Beside the open 4f shell of trivalent Ce, Eu or Yb, the gap in r²SCAN usually opens at the 4f levels, and was 4 to 8 times too narrow in our tests on five oxides.", "r²SCAN can choose the wrong magnetic order, or give one to a crystal that really has none."], "caution": "Some of these results are doubtful; see the notes after them.", "structure": {"cell": {"a": 9.585, "b": 7.551, "c": 6.675, "beta": 123.56}, "sites": [["Li", "4e", 0, 0.2484, 0.25], ["Yb", "4e", 0, 0.8089, 0.25], ["C", "8f", 0.2285, 0.4504, 0.6303], ["O", "8f", 0.1177, 0.3312, 0.5638], ["O", "8f", 0.1183, 0.0729, 0.1899], ["O", "8f", 0.1994, 0.4025, 0.0198]], "relaxed_in": "r²SCAN", "starting_structure": "a guess, made by putting other elements into another crystal's structure, and relaxing or resizing it with learned potentials"}, "values": {"refractive_index_at_long_wavelengths": 1.74, "electronic_permittivity": 3.03, "refractive_index_at_589_nm": 1.78, "refractive_index_at_589_nm_by_polarisation": {"at 3° from c": 1.64, "along b": 1.81, "nearly perpendicular to the bc plane": 1.89}, "birefringence_at_long_wavelengths": 0.214, "birefringence_at_589_nm": 0.251, "abbe_number": 21, "onset_of_direct_absorption_at_1_per_μm_eV": 3.69, "onset_above_band_gap_eV": 0.02, "onset_of_direct_absorption_at_10_per_μm_eV": 3.74, "direct_absorption_at_589_nm_per_μm": 0, "efficiency_of_an_ideal_solar_cell_0.5_μm_thick_by_direct_absorption_percent": 0.6}, "ground_state": {"method": "r²SCAN", "program": "dft", "energy_above_hull_meV_per_atom": 0, "magnetic_order": "antiferromagnetic"}, "notes_on_the_results": {"notes": ["The shift to HSE06's gap, of 3.00 eV, is probably set by d or f levels. It would then be false for the other transitions, and this spectrum far from the real one.", "Every transition is moved up by 3.00 eV, which makes the least direct gap 3.69 eV, as in HSE06. That is also its band gap, to within 0.02 eV.", "The transition across r²SCAN's least direct gap, at the zone-boundary point k = (1, 0, 0), is forbidden or nearly so: its Kane energy 2|p|²/m is under 0.01 eV. No transition at that point up to 3.0 eV higher has a mean Kane energy of 1 eV. But absorption is strong just above that gap, so the transition across the least direct gap doesn't describe the edge.", "The polarisations' onsets lie close together: their spread, from where one reaches 1 per μm to where all do, is 0.01 eV.", "Up to 11 eV, the mean ε₂, smoothed by 0.1 eV, has peaks of 3.1 at 3.9 eV and 1.3 at 4.4 eV.", "The shift exceeds the gap that it corrects, so the strength of the absorption near the edge is uncertain. Where that absorption is strong, the index is uncertain too, even at long wavelengths. In a magnet one shift for all transitions is crude, and those within an ion's own shell, which colour many such crystals, are missing. Local fields, which are strong in a molecule or a molecular ion, would lower the index most along its bonds, and can halve the birefringence, though they hardly changed a carbonate's. r²SCAN misplaces the f levels of Yb, so the transitions from or to them are unreliable."]}, "run_times": {"this_property": ["HSE06 single point with band energies (20 atoms, 36 k-points, bands at 4 k-points, spin-polarised): 4.7 min on 16 vCPUs (AMD EPYC).", "r²SCAN single point with independent-particle optics, 2 runs (20 atoms, 192 k-points, spin-polarised): 3.3 min (1 k-point for the optics, 35 empty bands) and 8.9 min (60 empty bands, k·p interpolation between the k-points) on 16 vCPUs (Intel Xeon).", "Together these used 4.5 vCPU-hours."]}}